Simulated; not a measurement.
{"formula": "La2Rh2In3", "space_group": "C2/m", "property": "optical response and colour of a metal", "method": {"name": "r²SCAN", "program": "dft", "known_error": "In our tests on 21 metals, its reflectance near 633 nm missed the measured one by 4 percentage points in the median, but by 19 to 28 in copper, TiN and AuAl₂, and in an earlier test by 38 in VN."}, "notes": ["The spectrum is that of independent particles, without local fields or spin–orbit coupling. The free electrons' damping isn't calculated, but taken as 0.1 eV. The transitions between bands are smeared by 0.1 eV, and their lifetimes, which would smooth peaks and dips, are left out.", "A reflectance is a flat surface's at normal incidence, and the colour is that of its mirror reflection in daylight. They and ε are means over polarisations. The film is free-standing and has that mean ε, and the sunlight is AM1.5G. The sphere is far smaller than the wavelength, and a value for a range is a mean over photon energy.", "r²SCAN misplaces the f levels of La, so the transitions from or to them are unreliable.", "The lowest plasmon is taken as the first energy at which ε₁ rises through zero with an ε₂ under 2, or under 5 if that zero is sharp. The strongest peak of energy loss can lie far higher. Over 8 eV ε₁ often grazes zero, so the plasmon can be many eV wide, and another zero could have counted. Its energy hasn't been tested against measurement."], "values": {"unscreened_plasma_energy_of_free_electrons_eV": 3.47, "least_unscreened_plasma_energy_over_polarisations_eV": 2.96, "polarisation_of_plasmon_and_onset": "in the direction in which the crystal conducts best", "lowest_plasmon_eV": 12.08, "interband_onset_eV": null, "reflectance_percent": {"450 nm": 50, "550 nm": 52, "633 nm": 50, "650 nm": 49}, "permittivity_at_633_nm": {"ε1": 4.5, "ε2": 19}, "interband_ε2": {"0.5 eV": 62, "0.75 eV": 44, "1 eV": 25, "1.25 eV": 21, "1.5 eV": 19, "2 eV": 19, "3 eV": 14, "5 eV": 7.5}, "colour_CIELAB": {"L*": 77, "a*": -2, "b*": 2, "C*": 3}, "sunlight_absorbed_by_an_opaque_piece_percent": 44, "daylight_through_a_10_nm_film_percent": 23, "width_of_hyperbolic_range_eV": 0.0, "absorption_of_a_small_sphere_in_water_um2_per_um3": {"400 to 700 nm": 15, "700 to 1350 nm": 6.6}, "mean_interband_ε2_from_800_to_2500_nm": 32}, "structure": {"cell": {"a": 10.303, "b": 4.508, "c": 7.671, "beta": 112.85}, "sites": [["La", "4i", 0.3587, 0, 0.2186], ["Rh", "4i", 0.3716, 0, 0.7918], ["In", "2a", 0, 0, 0], ["In", "4i", 0.1363, 0, 0.4457]], "relaxed_in": "r²SCAN", "starting_structure": "a calculated one from the Alexandria database"}, "ground_state": {"method": "r²SCAN", "program": "dft", "energy_above_hull_meV_per_atom": 56, "magnetic_order": "none"}, "notes_on_the_results": {"notes": ["The free electrons' plasma energy is 3.47 eV (3.8 along b, 3.6 at 16° from c and 3.0 at 39° from a). The plasmon is given for light polarised in the direction in which the crystal conducts best. With the transitions between bands, the lowest plasmon lies at 12.08 eV, where that polarisation's ε₁ rises through zero and ε₂, with the free electrons' part, is 0.75.", "For light polarised in the direction in which the crystal conducts best, the ε₂ of the transitions between bands is already over 1 at 0.3 eV, the lowest energy that is looked at, so no onset is given. A clear window, in which it stays under 1 just above the plasmon, is looked for only where the plasmon lies under 5 eV.", "At 633 nm, by axis, ε is −0.59 + 17i along b, 4.9 + 15i at 13° from c and 9.3 + 25i at 36° from a. Depending on the polarisation, the reflectance runs from 44 to 53%, a contrast of 9 points.", "The absorption of a small sphere of it in water has no strong, clear peak between 0.5 and 5 eV, but rises to 69 μm² per μm³ by 5 eV. The sphere's plasmon needs ε₁ near −3.5 and a small ε₂.", "From 0.82 eV to 3.46 eV, ε₁ is negative for one polarisation and positive for another. But to count as hyperbolic it has to be larger in size than ε₂ in both, and no such range is 0.05 eV wide. Within that stretch it comes nearest at 1.42 eV, where ε is −7.7 + 20i along b and 8.9 + 23i perpendicular to the bc plane."]}, "run_times": {"this_property": ["r²SCAN single point with independent-particle optics (7 atoms, 400 k-points, 200-point k-mesh for the optics, 130 bands, k·p interpolation between the k-points): 2.2 min on 4 vCPUs (AMD EPYC)."]}}